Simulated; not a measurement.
{"formula": "BaLaPt2Zn2", "space_group": "P-3m1", "property": "relaxed structure and formation energy", "method": {"name": "r²SCAN", "program": "our DFT code", "known_error": "On alloys and other crystals with few anions or none in our tests, it missed measured formation enthalpies by 0.05 eV per atom and volumes by 1.5% on average. Its competing phases and elements may have used one too. Put on one zero, their energies agreed within 0.13 meV per atom in nine of ten, but about one magnetic run in fifty ended in another state."}, "notes": ["A learned potential took the relaxation's first steps, and DFT finished it. No distortion of lower symmetry was looked for, except any that an order of spins or orbitals brings, so the crystal may be unstable against one.", "The values with spin–orbit coupling rest on a further run, with no atom moved. All the others leave it out. In our tests on six compounds, our DFT code and VASP differed by 0.01 eV per atom on average in the coupling's effect on the formation energy.", "The hull is built from a list of measured and predicted phases of these elements, in the same method. Most of those were relaxed by a learned potential and then loosely by DFT, which in a few left the potential's cell as it was.", "In our tests the cohesive energies of 22 transition metals missed by 0.4 eV per atom on average, and a compound carries its elements' errors in proportion.", "The states at the Fermi level are averaged over about 0.1 eV.", "Our list of phases has no other structure of this formula, so none was compared."], "structure": {"cell": {"a": 4.461, "c": 8.465}, "sites": [["Ba", "1a", 0, 0, 0], ["La", "1b", 0, 0, 0.5], ["Pt", "2d", "1/3", "2/3", 0.2879], ["Zn", "2d", "1/3", "2/3", 0.7275]], "relaxed_in": "r²SCAN", "before_relaxation": {"source": "a calculated one from the Alexandria database", "space_group": "P-3m1", "cell": {"a": 4.518, "c": 8.387}, "sites": [["Ba", "1a", 0, 0, 0], ["La", "1b", 0, 0, 0.5], ["Pt", "2d", "1/3", "2/3", 0.29], ["Zn", "2d", "1/3", "2/3", 0.7248]]}}, "values": {"formation_energy_eV_per_atom": -0.853, "energy_above_hull_meV_per_atom": 2, "cohesive_energy_eV_per_atom": 4.23, "band_gap_eV": 0.0, "states_at_fermi_level_per_eV_per_atom": 0.72, "unenhanced_sommerfeld_coefficient_mJ_per_K2_per_mol_of_atoms": 1.69, "density_g_per_cm3": 9.07, "volume_Å3_per_atom": 24.31, "magnetic_order": "none", "formation_energy_with_spin_orbit_eV_per_atom": -0.828, "band_gap_with_spin_orbit_eV": 0.0, "states_at_fermi_level_with_spin_orbit_per_eV_per_atom": 0.67, "dimensions_of_bonding": 3, "is_polar": false, "nearest_neighbours_Å": {"Pt–Zn": 2.58, "La–Pt": 3.14, "Ba–Zn": 3.46}, "neighbours": {"Ba": "6 Zn at 3.46 Å and 6 Pt at 3.55 Å", "La": "6 Pt at 3.14 Å and 6 Zn at 3.22 Å", "Pt": "3 Zn at 2.58 Å, 3 La at 3.14 Å and 3 Ba at 3.55 Å", "Zn": "3 Pt at 2.58 Å, 3 La at 3.22 Å and 3 Ba at 3.46 Å"}, "lowest_mixture_of_other_formulas": [{"formula": "BaPtZn", "space_group": "P6_3/mmc", "share_of_atoms": 0.5, "formation_energy_eV_per_atom": -0.738, "structure_is_from": "OQMD"}, {"formula": "LaPtZn", "space_group": "Pnma", "share_of_atoms": 0.5, "formation_energy_eV_per_atom": -0.972, "structure_is_by_analogy": true}], "energy_above_that_mixture_meV_per_atom": 2}, "notes_on_the_results": {"notes": ["The formation energy is relative to bcc Ba, double hcp La, fcc Pt and hcp Zn.", "The relaxed crystal is itself among the listed phases, one from Alexandria.", "No lower state came from starting with parallel spins."]}, "run_times": {"relaxation_and_ground_state": ["The learned potential PET-MAD, first guess at the structure, which DFT may not use (6 atoms): 10 s on 4 vCPUs (AMD EPYC).", "Our DFT code, r²SCAN single point, 5 runs (6 atoms): from 9 s (75 k-points, spin-polarised) to 18 s (726 k-points) on 4 vCPUs (AMD EPYC), summing to 58 s.", "Our DFT code, r²SCAN relaxation (6 atoms, 375 k-points, 5 steps): 18 s on 4 vCPUs (AMD EPYC).", "Our DFT code, r²SCAN single point with band energies (6 atoms, 375 k-points, bands at 208 k-points): 37 s on 4 vCPUs (AMD EPYC).", "Our DFT code, r²SCAN single point with density of states (6 atoms, 196 k-points, 1,568-point k-mesh for the density of states): 19 s on 4 vCPUs (AMD EPYC).", "Our DFT code, r²SCAN+SOC single point with density of states (6 atoms, 196 k-points, 1,568-point k-mesh for the density of states): 15 s on 16 vCPUs (AMD EPYC).", "Together these used 13 vCPU-minutes."]}}